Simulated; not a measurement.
{"formula": "MnHfN2", "space_group": "I4_1/amd", "property": "optical response and colour of a metal", "method": {"name": "r²SCAN", "program": "dft", "known_error": "In our tests on 21 metals, its reflectance near 633 nm missed the measured one by 4 percentage points in the median, but by 19 to 28 in copper, TiN and AuAl₂, and in an earlier test by 38 in VN."}, "notes": ["The spectrum is that of independent particles, without local fields or spin–orbit coupling. The free electrons' damping isn't calculated, but taken as 0.1 eV. The transitions between bands are smeared by 0.1 eV, and their lifetimes, which would smooth peaks and dips, are left out.", "A reflectance is a flat surface's at normal incidence, and the colour is that of its mirror reflection in daylight. They and ε are means over polarisations. The film is free-standing and has that mean ε, and the sunlight is AM1.5G. The sphere is far smaller than the wavelength, and a value for a range is a mean over photon energy. The dip is the lowest clear local minimum from 390 to 750 nm, and its place is only rough.", "These are the figures of the magnetic order that is given, and can change much with that order. The plasma energy and colour can be far off if the moments are false.", "The lowest plasmon is taken as the first energy at which ε₁ rises through zero with an ε₂ under 2, or under 5 if that zero is sharp. The strongest peak of energy loss can lie far higher. Over 8 eV ε₁ often grazes zero, so the plasmon can be many eV wide, and another zero could have counted. Its energy hasn't been tested against measurement.", "The remaining notes are on the crystal's structure and ground state.", "r²SCAN can give a metal moments that are too large, or that the real one lacks, and can choose the wrong order."], "caution": "The crystal's structure or ground state is in some doubt; see the notes after the results.", "structure": {"origin_choice": 2, "cell": {"a": 4.38, "c": 9.415}, "sites": [["Mn", "4a", 0, 0.75, 0.125], ["Hf", "4b", 0, 0.25, 0.375], ["N", "8e", 0, 0.25, 0.1388]], "relaxed_in": "r²SCAN", "starting_structure": "a calculated one from the Alexandria database"}, "values": {"unscreened_plasma_energy_of_free_electrons_eV": 4.17, "least_unscreened_plasma_energy_over_polarisations_eV": 2.69, "polarisation_of_plasmon_and_onset": "across c", "lowest_plasmon_eV": 15.89, "interband_onset_eV": null, "reflectance_percent": {"450 nm": 24, "550 nm": 18, "633 nm": 19, "650 nm": 18}, "permittivity_at_633_nm": {"ε1": 4.6, "ε2": 3.0}, "dip_in_reflectance": {"wavelength_nm": 700, "reflectance_percent": 15}, "interband_ε2": {"0.5 eV": 4.6, "0.75 eV": 5.8, "1 eV": 1.6, "1.25 eV": 2.1, "1.5 eV": 2.5, "2 eV": 3.0, "3 eV": 3.7, "5 eV": 6.3}, "colour_CIELAB": {"L*": 50, "a*": 7, "b*": -8, "C*": 11}, "sunlight_absorbed_by_an_opaque_piece_percent": 64, "daylight_through_a_10_nm_film_percent": 73, "width_of_hyperbolic_range_eV": 0.09, "absorption_of_a_small_sphere_in_water_um2_per_um3": {"400 to 700 nm": 7.9, "700 to 1350 nm": 18}, "mean_interband_ε2_from_800_to_2500_nm": 3.3}, "ground_state": {"method": "r²SCAN", "program": "dft", "energy_above_hull_meV_per_atom": 6, "magnetic_order": "ferromagnetic"}, "notes_on_the_results": {"notes": ["The free electrons' plasma energy is 4.17 eV (4.7 across c and 2.7 along c). The plasmon is given for light polarised across c, where the crystal conducts best. That polarisation's ε₁ first rises through zero at 1.66 eV, but with an ε₂ of 2.7 that is too damped to count as a plasmon. With such a loss a zero counts only if its width is under a fifth of its energy, and this one's width is 0.42 eV. The lowest zero that is sharp, or has little loss, is the plasmon at 15.89 eV.", "Up to 8 eV, the mean ε₂ of the transitions between bands has local peaks of 7.0 at 0.6 eV, 2.7 at 1.4 eV, 3.2 at 2.1 eV and 7.6 at 5.8 eV. For light polarised across c, the ε₂ of the transitions between bands is already over 1 at 0.3 eV, the lowest energy that is looked at, so no onset is given. A clear window, in which it stays under 1 just above the plasmon, is looked for only where the plasmon lies under 5 eV.", "At 633 nm, depending on the polarisation, it reflects 17% across c and 24% along c, a contrast of 7 points.", "Between 0.5 and 5 eV, a small sphere of it in water absorbs with its most prominent peak at 1.26 eV, where its cross-section for each volume is 26 μm² per μm³ and ε is −4.2 + 3.6i for the polarisation that absorbs most. The sphere's plasmon needs ε₁ near −3.5 and a small ε₂.", "From 1.19 eV to 1.28 eV the crystal is hyperbolic: ε₁ is negative for one polarisation and positive for another, and in both larger in size than ε₂. The loss matters least at 1.24 eV, where ε is −4.6 + 3.5i across c and 2.6 + 1.9i along c. Its lower end is set by the positive ε₁, and just beyond it ε is 1.8 + 1.9i along c. Its upper end is set by the negative ε₁, and just beyond it ε is −3.7 + 3.9i across c.", "The remaining notes are on the crystal's structure and ground state.", "The gap depends on the magnetic order: on the k-points of the final runs in r²SCAN, an order with opposed spins at +13.7 meV per Mn has a gap of about 0.5 eV, where the given order has none."]}, "run_times": {"this_property": ["r²SCAN single point with independent-particle optics (8 atoms, 1,024 k-points, 107 bands, k·p interpolation between the k-points, spin-polarised): 2.0 min on 4 vCPUs (AMD EPYC)."]}}